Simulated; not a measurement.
{"formula": "CeGdH2Cl4", "space_group": "P-6m2", "property": "altermagnetism and spin splitting", "method": {"name": "r²SCAN+rVV10", "program": "dft", "known_error": "Its classing of a given order agreed with a second analysis for all 137 antiferromagnets in our tests, so it is as sure as the calculated order and structure."}, "notes": ["These values belong to the calculated collinear order, which may well not be the real one, and another order would have others.", "The remaining notes are on the crystal's structure and ground state.", "r²SCAN leaves the 4f electron of trivalent Ce at the Fermi level, which can make an insulator a metal. A partly filled 4f shell has several states in r²SCAN, and a calculation can end in one that is up to 0.1 eV per atom above the lowest.", "r²SCAN+rVV10 can choose the wrong magnetic order, or give one to a crystal that really has none."], "caution": "The crystal's structure or ground state is in some doubt; see the notes after the results.", "structure": {"cell": {"a": 3.876, "c": 12.907}, "sites": [["Ce", "1a", 0, 0, 0], ["Gd", "1b", 0, 0, 0.5], ["H", "1c", "1/3", "2/3", 0], ["H", "1f", "2/3", "1/3", 0.5], ["Cl", "2h", "1/3", "2/3", 0.3661], ["Cl", "2i", "2/3", "1/3", 0.14]], "relaxed_in": "r²SCAN+rVV10", "starting_structure": "a calculated one from the Open Quantum Materials Database"}, "values": {"is_altermagnet": false, "largest_spin_moment_within_a_sphere_μB": 6.86}, "ground_state": {"method": "r²SCAN+rVV10", "program": "dft", "energy_above_hull_meV_per_atom": 14, "magnetic_order": "antiferromagnetic"}, "notes_on_the_results": {"notes": ["In the calculated order, spins are opposed in 2/3 of the Ce–Ce pairs at 3.88 Å and in 2/3 of the Gd–Gd pairs at 3.88 Å. The real crystal's pattern can be another.", "It isn't an altermagnet, since a translation takes one spin's atoms to the other's, which makes the two spins' bands the same at every k-point. None of the orders that were searched is one.", "The remaining notes are on the crystal's structure and ground state.", "Beside the open 4f shell of trivalent Ce, the gap in r²SCAN+rVV10 usually opens at the 4f levels, and one of this size was typically a third of HSE06's in our tests."]}}